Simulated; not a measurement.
{"formula": "Cs4BrCl3", "space_group": "Cmmm", "property": "refractive index and optical absorption", "method": {"name": "r²SCAN+rVV10 by independent particles, moved to HSE06's gap, without excitons, local fields, phonons or spin–orbit coupling", "program": "dft", "known_error": "In our tests on 54 crystals with direct gaps over 1.2 eV, it missed the refractive index measured below the gap by 3% on average, while Abbe numbers were about a quarter too high, and absorption near the edge was often only half the measured."}, "notes": ["The onsets rest on HSE06's gap, which is too narrow in such halides, and leave out excitons, which lower a real edge and so take back part of that error. In our tests on five, that gap lay from 1.5 eV under the measured edge of absorption to 0.3 above it.", "The remaining notes are on the crystal's structure and ground state.", "The gap of a halide in r²SCAN+rVV10 is typically 25 to 35% too narrow, by our tests."], "caution": "Some of these results are doubtful; see the notes after them.", "structure": {"cell": {"a": 9.9, "b": 14, "c": 4.949}, "sites": [["Cs", "4g", 0.2416, 0, 0], ["Cs", "4j", 0, 0.2459, 0.5], ["Br", "2c", 0.5, 0, 0.5], ["Cl", "2d", 0, 0, 0.5], ["Cl", "4e", 0.25, 0.25, 0]], "relaxed_in": "r²SCAN+rVV10", "starting_structure": "a calculated one from the Alexandria database"}, "values": {"refractive_index_at_long_wavelengths": 1.59, "electronic_permittivity": 2.53, "refractive_index_at_589_nm": 1.61, "birefringence_at_long_wavelengths": 0.0, "birefringence_at_589_nm": 0.001, "abbe_number": 45, "onset_of_direct_absorption_at_1_per_μm_eV": 5.97, "onset_above_band_gap_eV": 0.09, "onset_of_direct_absorption_at_10_per_μm_eV": 6.47, "direct_absorption_at_589_nm_per_μm": 0, "efficiency_of_an_ideal_solar_cell_0.5_μm_thick_by_direct_absorption_percent": 0.0}, "ground_state": {"method": "r²SCAN+rVV10", "program": "dft", "energy_above_hull_meV_per_atom": 43, "magnetic_order": "none"}, "notes_on_the_results": {"notes": ["Every transition is moved up by 0.74 eV, which makes the least direct gap 5.88 eV, as in HSE06. That is also its band gap.", "The transition across r²SCAN+rVV10's least direct gap, at Γ, is weak: its Kane energy 2|p|²/m is 0.86 eV, as a mean over polarisations (0.00 along a, 0.00 along b and 2.6 along c). The first transition at that point whose mean Kane energy is 1 eV or more lies 0.06 eV higher.", "The polarisations' onsets lie close together: their spread, from where one reaches 1 per μm to where all do, is 0.05 eV.", "Up to 13 eV, the mean ε₂, smoothed by 0.1 eV, has peaks of 2.5 at 8.3 eV, 3.5 at 9.7 eV and 2.7 at 10.9 eV.", "Spin–orbit coupling, which is left out, narrows the least direct gap by 0.14 eV, and may move the onsets by as much."]}, "run_times": {"this_property": ["HSE06 single point (8 atoms, 16 k-points): 9 s on 16 vCPUs (Intel Xeon).", "r²SCAN+rVV10 single point with independent-particle optics (8 atoms, 54 k-points, 89 bands, k·p interpolation between the k-points): 50 s on 4 vCPUs (Intel Xeon).", "r²SCAN+rVV10 single point with independent-particle optics (8 atoms, 54 k-points, 1 k-point for the optics, 30 empty bands): 26 s on 4 vCPUs (Intel Xeon).", "Together these used 7.5 vCPU-minutes."]}}